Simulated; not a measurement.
{"formula": "Gd3AuO6", "space_group": "P-1", "property": "orbital make-up of the electronic states", "method": {"name": "r²SCAN, with Löwdin's projections of the states", "program": "our DFT code", "known_error": "In our tests on 61 crystals, our DFT code and VASP agreed within 0.05 eV on a centre and 1 point on a share nine times in ten, but another choice of orbitals often changes a share by 10 to 60% of itself, and typically moves a centre by 0.1 eV, or by 0.3 for an early metal's d and 0.7 for a metal's p."}, "notes": ["Our DFT code projects the states on free atoms' orbitals, made orthogonal by Löwdin's method, and our own script averages over energy, so counts and shares are approximate.", "A shell's centre is the mean energy of the middle 80% of its filled states, over all its element's atoms, and its marks are the means around their 10% and 90% points. Its count includes its share of the bonds, so a formally empty shell has one too.", "What a shell has below the lowest energy that is counted, as in the 2s bands of N, O and F, is left out, so its count can be short.", "r²SCAN puts Gd's filled 4f states about 3 eV too high, and its empty ones too low.", "Energies are from the valence-band top, and states are counted down to −12 eV. A shell may have gaps between its marks, so its centre is a mean and needn't be a level. Weight in a distant band can pull a mark far out, and the centre too.", "The shares of the highest filled and the lowest empty state are means over any states that are degenerate with them. Those within 0.3 eV can differ, since a flatter band nearby can outweigh that state.", "The rest of the states lies in shells that aren't named, such as most elements' outer s, or in no orbital, as between the atoms. Most metals' empty p shells aren't projected on, so their neighbours' counts and shares take in part of that weight.", "The d shell of Gd is wide enough to take in part of the neighbours' states, so its weight in the filled states can be too high.", "These states are calculated without spin–orbit coupling, which would split Au 5d and Gd 4f.", "The remaining notes are on the crystal's structure and ground state.", "The gap in r²SCAN is typically 20 to 30% too narrow, by our tests.", "r²SCAN can choose the wrong magnetic order, or give one to a crystal that really has none."], "values": {"filled_shells": {"Gd 5d": {"electrons_per_atom": 1.2, "centre_eV": -2.54, "lower_mark_eV": -4.6, "upper_mark_eV": -1.0}, "Gd 4f": {"electrons_per_atom": 7.1, "centre_eV": -2.32, "lower_mark_eV": -2.7, "upper_mark_eV": -1.6}, "Au 5d": {"electrons_per_atom": 8.8, "centre_eV": -3.88, "lower_mark_eV": -5.8, "upper_mark_eV": -0.8}, "O 2p": {"electrons_per_atom": 4.9, "centre_eV": -2.07, "lower_mark_eV": -4.7, "upper_mark_eV": -0.5}}, "shares_within_0.3_eV_of_the_valence_band_top_percent": {"O 2p": 73, "Au 5d": 15, "Gd 4f": 7, "Gd 5d": 2, "the rest": 3}, "shares_within_0.3_eV_of_the_conduction_band_bottom_percent": {"O 2p": 41, "Au 5d": 37, "Gd 5d": 11, "Gd 4f": 2, "the rest": 10}, "shares_of_the_highest_filled_state_percent": {"O 2p": 72, "Au 5d": 20, "Gd 4f": 4, "Gd 5d": 1, "the rest": 3}, "shares_of_the_lowest_empty_state_percent": {"Au 5d": 38, "O 2p": 37, "Gd 5d": 14, "Gd 4f": 1, "the rest": 11}}, "structure": {"cell": {"a": 3.665, "b": 5.588, "c": 7.062, "alpha": 90.45, "beta": 102.84, "gamma": 91.15}, "sites": [["Gd", "1a", 0, 0, 0], ["Gd", "2i", 0.3898, 0.4708, 0.7346], ["Au", "1b", 0, 0, 0.5], ["O", "2i", 0.1277, 0.7955, 0.2918], ["O", "2i", 0.1587, 0.3059, 0.3876], ["O", "2i", 0.4811, 0.7438, 0.9759]], "relaxed_in": "r²SCAN", "starting_structure": "a measured one from the Crystallography Open Database"}, "ground_state": {"method": "r²SCAN", "program": "our DFT code", "energy_above_hull_meV_per_atom": 0, "magnetic_order": "antiferromagnetic"}, "run_times": {"this_property": ["Our DFT code, r²SCAN single point with density of states (20 atoms, 80 k-points, 640-point k-mesh for the density of states, spin-polarised): 2.1 min on 16 vCPUs (AMD EPYC)."]}}